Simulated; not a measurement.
{"formula": "Mg3Si2", "space_group": "P4_32_12", "property": "relaxed structure and formation energy", "method": {"name": "r²SCAN", "program": "dft", "known_error": "On alloys and other crystals with few anions or none in our tests, it missed measured formation enthalpies by 0.05 eV per atom and volumes by 1.5% on average. Its competing phases and elements may have used one too. Put on one zero, their energies agreed within 0.13 meV per atom in nine of ten, but about one magnetic run in fifty ended in another state."}, "notes": ["The hull is built from a list of measured and predicted phases of these elements, in the same method. Most of those were relaxed by a learned potential and then loosely by DFT, which in a few left the potential's cell as it was.", "The states at the Fermi level are averaged over about 0.1 eV.", "A label such as Mg1 counts that element's sites, in the structure's order.", "The formation energy is relative to hcp Mg and diamond Si."], "caution": "Some of these results are doubtful; see the notes after them.", "structure": {"cell": {"a": 5.248, "c": 13.605}, "sites": [["Mg", "4a", 0.1299, 0.1299, 0], ["Mg", "8b", 0.0938, 0.3779, 0.3845], ["Si", "8b", 0.0995, 0.1683, 0.8003]], "relaxed_in": "r²SCAN", "before_relaxation": {"source": "a guess, made by putting other elements into a known structure and scaling its cell", "space_group": "P4_32_12", "cell": {"a": 5.278, "c": 14.213}, "sites": [["Mg", "4a", 0.1746, 0.1746, 0], ["Mg", "8b", 0.084, 0.3426, 0.386], ["Si", "8b", 0.0856, 0.1706, 0.7975]]}}, "values": {"formation_energy_eV_per_atom": -0.008, "energy_above_hull_meV_per_atom": 175, "cohesive_energy_eV_per_atom": 2.9, "band_gap_eV": 0.0, "states_at_fermi_level_per_eV_per_atom": 0.26, "unenhanced_sommerfeld_coefficient_mJ_per_K2_per_mol_of_atoms": 0.61, "density_g_per_cm3": 2.29, "volume_Å3_per_atom": 18.73, "magnetic_order": "none", "dimensions_of_bonding": 3, "is_polar": false, "nearest_neighbours_Å": {"Si–Si": 2.41, "Mg–Si": 2.73}, "neighbours": {"Mg1": "6 Si (2 at 2.73, 2 at 2.89 and 2 at 3.24 Å) and 8 Mg at 3.05 to 3.36 Å", "Mg2": "6 Si at 2.75 to 3.25 Å and 6 Mg at 3.05 to 3.36 Å", "Si": "1 Si at 2.41 Å and 9 Mg at 2.73 to 3.25 Å"}, "lowest_mixture_of_other_formulas": [{"formula": "Mg2Si", "space_group": "Fm-3m", "share_of_atoms": 0.9, "formation_energy_eV_per_atom": -0.204, "structure_is_from": "the Materials Project"}, {"formula": "Si", "share_of_atoms": 0.1}], "energy_above_that_mixture_meV_per_atom": 175}, "notes_on_the_results": {"notes": ["DFT reaches this structure both by itself and after a learned potential has taken the relaxation's first steps. No distortion of lower symmetry was looked for, except any that an order of spins or orbitals brings, so the crystal may be unstable against one.", "In a separate calculation of its elastic constants at 0 K, a strain lowered the structure's energy, so it came out mechanically unstable. These values are for it undistorted.", "Another structure of this formula, one from the Materials Project in space group C2/c, lies 27 meV per atom below the crystal. That structure has a formation energy of −0.035 eV per atom and 18.9 Å³ per atom, and is listed with 10 atoms in its primitive cell. On its own mesh of k-points, that structure's gap is zero in r²SCAN.", "No moments survive from a start with parallel spins.", "It has no gap, as the valence and conduction bands overlap, by at least 0.60 eV."]}, "run_times": {"relaxation_and_ground_state": ["The learned potential PET-MAD, first guess at the structure, which DFT may not use (20 atoms): 11 s on 4 vCPUs (Intel Xeon).", "r²SCAN single point, 3 runs (20 atoms): from 17 s (100 k-points, light settings) to 31 s (32 k-points, spin-polarised) on 4 vCPUs (AMD EPYC), summing to 74 s.", "r²SCAN single point, 2 runs (20 atoms): 14 s (256 k-points) and 15 s (100 k-points, spin-polarised, light settings) on 16 vCPUs (AMD EPYC).", "r²SCAN relaxation (20 atoms, 100 k-points, 6 steps): 16 s on 16 vCPUs (AMD EPYC).", "r²SCAN relaxation (20 atoms, 36 k-points, 5 steps): 24 s on 4 vCPUs (AMD EPYC).", "r²SCAN single point with band energies, 3 runs (20 atoms, 128 k-points): from 15 s (bands at 18 k-points) to 40 s (bands at 207 k-points) on 16 vCPUs (AMD EPYC), summing to 78 s.", "r²SCAN single point with band energies (20 atoms, 128 k-points, bands at 11 k-points): 30 s on 4 vCPUs (AMD EPYC).", "Together these used 42 vCPU-minutes."]}}